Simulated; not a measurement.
{"formula": "V5Ge3", "space_group": "I4/mcm", "property": "relaxed structure and ground state", "method": {"name": "vdW-DF2", "program": "VASP 6.6.1", "in_general": "The crystal is relaxed with density functional theory in VASP, a plane-wave PAW code, using vdW-DF2, a nonlocal van der Waals functional, with spin. DFT starts from a learned potential's guess (PET-MAD or PET-OMat) where that lies near the starting structure, and from the starting structure too where the guess goes far. A few collinear magnetic orders are tried wherever a moment survives, and the relaxation keeps the starting symmetry unless such an order lowers it. All this is at 0 K, for perfectly ordered crystals, without zero-point energy, spin–orbit coupling or a Hubbard U. VASP gives the energies, forces and stresses, and our own optimiser moves the atoms and the cell, with the stress corrected for the finite cutoff."}, "structure": {"cell": {"a": 9.763, "c": 4.953}, "sites": [["V", "4b", 0, 0.5, 0.25], ["V", "16k", 0.0753, 0.2305, 0], ["Ge", "4a", 0, 0, 0.25], ["Ge", "8h", 0.1658, 0.6658, 0]], "relaxed_in": "vdW-DF2", "starting_structure": "a calculated one from the Materials Project", "before_relaxation": {"space_group": "I4/mcm", "cell": {"a": 9.576, "c": 4.853}, "sites": [["V", "4b", 0, 0.5, 0.25], ["V", "16k", 0.0749, 0.2286, 0], ["Ge", "4a", 0, 0, 0.25], ["Ge", "8h", 0.1664, 0.6664, 0]]}}, "values": {"volume_Å3_per_atom": 14.75, "density_g_per_cm3": 6.65, "formation_energy_eV_per_atom": -0.12, "band_gap_eV": 0.0, "magnetic_order": "none"}, "notes_on_the_results": {"notes": ["Relaxed V₅Ge₃: space group I4/mcm, 16 atoms in the primitive cell, 14.75 Å³ per atom, 6.65 g/cm³", "Neighbours: V1 has 10 V (2 at 2.48 and 8 at 3.00 Å) and 4 Ge at 2.60 Å. V2 has 6 Ge at 2.56 to 2.82 Å and 9 V at 2.68 to 3.35 Å. Ge1 has 2 Ge at 2.48 Å and 8 V at 2.67 Å. Ge2 has 10 V (2 at 2.56, 4 at 2.60 and 4 at 2.82 Å).", "Formation energy: −0.120 eV per atom, from bcc V (space group Im-3m) and Ge (space group Fd-3m).", "Magnetism: no moments. No lower state came from starting with parallel or opposed spins.", "Band gap (vdW-DF2): none, so it is a metal. The density of states at the Fermi level, averaged over about 0.1 eV, is 0.72 per eV per atom."]}, "run_times": {"this_calculation": ["VASP, vdW-DF2 single point, 16 runs: from 62 s (16 atoms, 24 k-points, spin-polarised, light settings) to 18 min (32 atoms, 80 k-points, spin-polarised, light settings) on 32 vCPUs, summing to 1.8 h.", "The learned potential PET-OMat, finite-difference Hessian to precondition DFT's relaxation (16 atoms): 12 s on 4 vCPUs (Intel Xeon).", "VASP, vdW-DF2 relaxation (16 atoms, 81 k-points, 3 steps): 5.6 min on 32 vCPUs (Intel Xeon).", "VASP, vdW-DF2 single point with band energies (16 atoms, 180 k-points, bands at 82 k-points): 9.1 min on 32 vCPUs (AMD EPYC).", "Together these used 65 vCPU-hours."]}}